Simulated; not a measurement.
{"capacitor": "A film of polar (Pca2₁) Hf₀.₅Zr₀.₅O₂ (001), 8 cation planes thick, at the polar bulk's lattice, between W(110) electrodes, with Ge in place of all the outermost cations at the top face", "model": "It's a periodic stack at 0 K, which starts as one domain with abrupt, coherent interfaces, though the search may move their outermost anions. One slab of the electrode joins the film's top to the next image's bottom, which shorts the capacitor. The cell's area is 79.2 Å², each plane has 6 of the film's cations, and the electrodes are strained onto it. The alloy is one ordered arrangement, with the same composition in every layer, so its gap can differ from a random alloy's. Unless a change is named, the film starts stoichiometric, with each face ending in half of a plane of O, one for each outermost cation. Polarisation is counted from the cubic fluorite's, with every O kept between its two planes of cations.", "method": "Plane-wave PAW DFT in VASP 6.6.1 at 520 eV, with 2 irreducible k-points, Gaussian smearing of 0.15 eV and no spin. For each face the learned potential PET-MAD proposed structures, from a basin-hopping search of the registry and the outermost atoms' places, at one orientation of the electrode. Where it found several low ones, they were ranked by three DFT steps each, in a film of 6 cation planes whose middle was held as in the bulk. The whole stack's atoms and its third cell vector were then relaxed in r²SCAN+rVV10, with PET-MAD proposing the steps. Every other method is a single point on that structure. A barrier is the distance from the Fermi level to the film's band edge, extrapolated to its outermost cations along the straight line of the electrostatic potential at its middle's atoms, whose slope is the field. In a polar (001) fluorite that line is fitted with a tail from each face, which falls to 31% a plane, so its field is the one that the middle would have without the faces' distortions. r²SCAN+rVV10's edges are those of a crystal that repeats the film's middle, on a Γ-centred mesh and without spin–orbit coupling. Each other method's edges are those, moved by its difference from r²SCAN+rVV10 in the bulk. r²SCAN+rVV10, PBEsol, LDA and RPBE, whose gaps are too small, are each self-consistent in the whole stack. The values with HSE06's edges keep r²SCAN+rVV10's potential and Fermi level in the stack. The polarisation is the Berry phase of the crystal that repeats the middle, and the displacement field adds the electrons' response to the film's field, by PBEsol's optical permittivity. A layer's offset is null where it lacks a fifth or more of the bulk's anions. A contact is a pair within 1.2 times the sum of its covalent radii, and isn't a bond where anions lie between two metals.", "known_errors": "These ideal interfaces miss our marks against measured ones, which are rough, oxidised and full of defects. Our 52 barriers with HSE06's edges are a mean of 0.6 eV (28%) off, counting three that we couldn't calculate as wholly wrong, and their changes between electrodes 0.47 eV (94%), with 71% of signs right. In GaN the Fermi level always came out too near the valence band, by up to 1.2 eV. In our own tests, HSE06 in the whole stack differed from its edges alone by a mean of 0.15 eV, and by up to 0.7 (25%). An electrode twice as thick moved two stacks' barriers by up to 0.07 eV (3%), and Quantum ESPRESSO matched VASP's PBEsol barriers to a mean of 0.01 eV (under 1%). The barriers' changes on switching also miss our mark. Eight are a mean of 0.7 eV (130%) from measured ones, which is worse than guessing no change. SrRuO₃'s screening length on BaTiO₃ is 2.1 and 3.4 times two measured ones. An electrode twice as thick moved two stacks' changes by 0.05 eV (14 and 10%). The four built-in voltages that we checked against measurements were a mean of 1.3 V (about 190%) off, and two had the wrong sign. These energies have no measured values to be checked against. Faces of nearly the same energy can have very different barriers, and the search can miss a lower one. Between HfO₂, Hf₀.₅Zr₀.₅O₂ and ZrO₂ on one electrode, beyond the usual shift between those films, 30% of the barriers differed by over 0.25 eV (14% of their mean), and the worst by 2.5 eV, which can reverse the change on switching. So such a difference may come from the face that was found, and not from the film or electrode.", "numerical_checks": {"polarised_upwards": "The relaxation took 8 DFT points, and left a largest force of 0.033 eV/Å. With the faces' tails fitted, r²SCAN+rVV10's voltage across the film, as the top's barrier less the bottom's, is -0.12 V, where a plain line gives -0.21. A single point with spin ended with no moment over 0.05 µB. A finer k-mesh moves PBEsol's barriers by up to 0.010 eV (0.2% of its gap), and the voltage across the film from -0.050 to -0.064 V (by 26%).", "polarised_downwards": "The relaxation took 10 DFT points, and left a largest force of 0.037 eV/Å. With the faces' tails fitted, r²SCAN+rVV10's voltage across the film, as the top's barrier less the bottom's, is 0.67 V, where a plain line gives 0.62. A single point with spin ended with no moment over 0.05 µB. A finer k-mesh moves PBEsol's barriers by up to 0.025 eV (0.6% of its gap), and the voltage across the film from 0.632 to 0.644 V (by 2%)."}, "doubts": ["Some of these results are doubtful; see the notes after them."], "the_film's_bulk": {"lattice": "stress-free", "atoms_in_its_cell": 12, "that_cell's_r²SCAN+rVV10_edges_A": [5.245, 5.035, 5.057], "angles_deg": [90.0, 90.0, 90.0], "gaps_eV": {"r²SCAN+rVV10": 4.59, "PBEsol": 4.03, "LDA": 3.97, "RPBE": 4.14, "TASK": 5.33, "HSE06": 5.75}, "the_polar_phase's_r²SCAN+rVV10_polarisation_across_the_film_uC_per_cm2": 54.7, "its_PBEsol_optical_permittivity": 5.22}, "the_electrodes": {"crystal": "bcc W", "face": "W(110)", "r²SCAN+rVV10_bulk_a_b_c_A": [3.153, 3.153, 3.153], "principal_strains_to_fit_the_film_percent": [2.1, 0.3], "atomic_planes": 5, "atoms_in_its_first_plane": {"W": 11}}, "on_switching": {"about": "Each polarity has its own lowest interfaces, so these include any change in their bonding or registry, which a real electrode may not follow. The effective screening length is ε₀ times the barrier's change over the displacement field's, and is negative where that bonding outweighs the imperfect screening.", "the_bottom_electrode": {"electron_barrier_with_the_polarisation_pointing_away_less_towards_it_eV": {"r²SCAN+rVV10": -0.58, "PBEsol": -0.52, "LDA": -0.51, "RPBE": -0.54, "the_methods_agree_in_sign": "yes", "PBEsol_on_a_finer_k-mesh": -0.52}, "r²SCAN+rVV10_effective_screening_length_A": -0.053}, "the_top_electrode": {"electron_barrier_with_the_polarisation_pointing_away_less_towards_it_eV": {"r²SCAN+rVV10": 1.37, "PBEsol": 1.2, "LDA": 1.21, "RPBE": 1.23, "the_methods_agree_in_sign": "yes", "PBEsol_on_a_finer_k-mesh": 1.23}, "r²SCAN+rVV10_effective_screening_length_A": 0.124}, "built-in_voltage_as_the_top's_electron_barrier_less_the_bottom's_interpolated_to_no_displacement_field_V": {"r²SCAN+rVV10": 0.3, "PBEsol": 0.31, "LDA": 0.35, "RPBE": 0.29, "the_methods_agree_in_sign": "yes"}, "mean_of_the_two_electron_barriers_upwards_less_downwards_eV": {"r²SCAN+rVV10": -0.98, "PBEsol": -0.86, "LDA": -0.86, "RPBE": -0.88, "the_methods_agree_in_sign": "yes"}, "energy_polarised_upwards_less_downwards_J_per_m2": {"r²SCAN+rVV10": -0.1, "PBEsol": -0.09, "LDA": -0.15, "RPBE": 0.05, "the_methods_agree_in_sign": "no", "PBEsol_on_a_finer_k-mesh": -0.09}, "r²SCAN+rVV10_voltage_on_the_top_electrode_that_would_make_both_equally_stable_to_first_order_V": 0.1}, "what_the_change_does": {"about": "These are against the same capacitor with no change. The changed face was searched afresh, so they include any change in its reconstruction or registry, which can outweigh a small change's own effect.", "without_the_change": "It stays polar, with 107% of the bulk's polarisation across its middle.", "polarised_upwards": {"outcome": "It stays polar, with 96% of the bulk's polarisation across its middle.", "shift_of_the_top's_electron_barrier_eV": {"r²SCAN+rVV10": -0.69, "PBEsol": -0.56, "LDA": -0.52, "RPBE": -0.6, "the_methods_agree_in_sign": "yes"}}, "polarised_downwards": {"outcome": "It stays polar, with 87% of the bulk's polarisation across its middle.", "shift_of_the_top's_electron_barrier_eV": {"r²SCAN+rVV10": 1.16, "PBEsol": 1.09, "LDA": 1.12, "RPBE": 1.08, "the_methods_agree_in_sign": "yes"}}}, "polarised_upwards": {"outcome": "It stays polar, with 96% of the bulk's polarisation across its middle.", "between_the_outermost_cation_planes_A": 17.41, "barriers_at_the_bottom_and_top_eV": {"HSE06's edges on r²SCAN+rVV10's line-up": {"for_electrons": [1.89, 1.77], "for_holes": [3.86, 3.99]}, "r²SCAN+rVV10": {"for_electrons": [1.47, 1.35], "for_holes": [3.13, 3.25]}, "PBEsol": {"for_electrons": [1.24, 1.19], "for_holes": [2.79, 2.84]}, "LDA": {"for_electrons": [1.18, 1.17], "for_holes": [2.8, 2.81]}, "RPBE": {"for_electrons": [1.29, 1.22], "for_holes": [2.85, 2.93]}, "PBEsol_on_a_finer_k-mesh": {"for_electrons": [1.25, 1.18], "for_holes": [2.78, 2.85]}}, "upward_field_in_the_film_MV_per_cm": {"r²SCAN+rVV10": -0.7, "PBEsol": -0.3, "LDA": -0.1, "RPBE": -0.4}, "r²SCAN+rVV10_in_the_middle": {"upward_polarisation_of_its_structure_at_no_field_uC_per_cm2": 52.7, "upward_displacement_field_uC_per_cm2": 52.4, "strain_across_the_film_percent": 0.1}, "r²SCAN+rVV10_cation_planes_from_the_bottom": {"height_A": [0.0, 2.5, 5.04, 7.57, 10.1, 12.63, 15.15, 17.41], "cations'_offset_above_their_layer's_anions_A": [null, 0.27, 0.28, 0.28, 0.28, 0.29, 0.3, null], "that_offset_in_the_bulk_A": [0.29, 0.29, 0.29, 0.29, 0.29, 0.29, 0.29, 0.29], "states_at_the_Fermi_level_per_eV_and_cation": [0.099, 0.0064, 0.00033, 3.2e-05, 0.00018, 0.0014, 0.015, 0.079], "cations'_mean_Bader_charge_e": [2.44, 2.67, 2.67, 2.67, 2.67, 2.67, 2.67, 1.48]}, "r²SCAN+rVV10_interfaces": {"bottom": {"outermost_cations_to_the_electrode's_first_plane_A": 2.78, "that_plane's_buckling_A": 0.23, "outermost_non-metals'_heights_beyond_those_cations_A": {"O": [1.12, 1.18, 1.21, 1.36, 1.37, 1.47]}, "contacts_from_the_film_to_the_electrode": [{"pair": "O–W", "per_nm2": 18.9, "shortest_and_mean_A": [2.07, 2.18]}, {"pair": "Zr–W", "per_nm2": 13.9, "shortest_and_mean_A": [2.93, 3.4]}, {"pair": "Hf–W", "per_nm2": 15.1, "shortest_and_mean_A": [2.94, 3.51]}], "Bader_charge_of_the_electrode's_nearer_half_e_per_nm2": 3.17, "outermost_non-metals'_mean_Bader_charges_e": {"O": -1.26}, "search": "PET-MAD relaxed 192 structures, and DFT tried 4. In J/m² over the chosen one they had 0.00, 0.04, 0.20, 0.16 in r²SCAN+rVV10, roughly, and 0.00, 0.04, 0.13, 0.14 on PET-MAD."}, "top": {"outermost_cations_to_the_electrode's_first_plane_A": 2.39, "that_plane's_buckling_A": 0.31, "outermost_non-metals'_heights_beyond_those_cations_A": {"O": [0.22, 0.32, 0.62, 1.11, 1.11, 1.18]}, "contacts_from_the_film_to_the_electrode": [{"pair": "O–W", "per_nm2": 16.4, "shortest_and_mean_A": [2.02, 2.13]}, {"pair": "Ge–W", "per_nm2": 20.2, "shortest_and_mean_A": [2.48, 2.91]}], "this_face_has_reacted": "The electrode took 3 of the film's O in each cell, against 6 of its cations in a plane.", "Bader_charge_of_the_electrode's_nearer_half_e_per_nm2": 5.22, "outermost_non-metals'_mean_Bader_charges_e": {"O": -1.18}, "search": "PET-MAD relaxed 192 structures, and DFT tried 4. In J/m² over the chosen one they had 0.07, 0.00, 0.02, 0.14 in r²SCAN+rVV10, roughly, and -0.03, 0.00, 0.09, 0.11 on PET-MAD."}}, "r²SCAN+rVV10_structure": {"formula": "O96Hf21Zr21Ge6W55", "cell_A": [[5.245, 0.0, 0.0], [0.005, 15.105, 0.0], [1.439, -5.935, 31.367]], "only_these_atoms_are_printed": "those from 0.7 Å inside the outermost cations' planes to 3.7 Å outside", "atoms_x_y_z_A": "W 3.43 3.07 -2.90; W 0.67 4.58 -2.90; W 2.13 11.36 -2.89; W 3.91 0.51 -2.83; W 4.97 10.05 -2.83; W 1.54 14.25 -2.74; W 2.47 8.53 -2.74; W 0.99 1.79 -2.72; W 3.01 5.82 -2.70; W 0.04 7.15 -2.69; W 4.42 12.69 -2.68; O 1.38 9.99 -1.47; O 4.21 8.73 -1.37; O 3.38 14.22 -1.36; O 0.69 3.36 -1.21; O 3.29 4.25 -1.18; O 0.59 13.39 -1.12; Zr 2.44 12.67 -0.05; Hf 5.04 4.92 -0.04; Zr 2.41 2.61 -0.03; Hf 5.08 15.06 0.00; Zr 2.55 7.54 0.02; Hf 5.12 10.03 0.10; O 0.78 6.61 0.65; O 3.41 11.01 0.68; Ge 0.23 12.89 17.28; Ge 0.27 7.80 17.33; Ge 2.80 4.69 17.34; Ge 2.77 0.01 17.48; Ge 0.16 2.32 17.50; Ge 3.12 10.03 17.53; O 4.63 0.60 17.63; O 1.95 1.67 17.73; O 4.94 10.54 18.03; O 5.21 5.39 18.52; O 2.42 6.95 18.52; O 3.14 12.34 18.59; W 4.98 12.29 19.63; W 3.37 5.45 19.68; W 0.61 6.94 19.71; W 2.18 13.73 19.72; W 0.92 4.09 19.76; W 4.54 0.03 19.81; W 0.07 9.58 19.84; W 2.46 10.92 19.88; W 1.65 1.38 19.89; W 2.98 8.28 19.93; W 3.95 2.67 19.94"}}, "polarised_downwards": {"outcome": "It stays polar, with 87% of the bulk's polarisation across its middle.", "between_the_outermost_cation_planes_A": 17.61, "barriers_at_the_bottom_and_top_eV": {"HSE06's edges on r²SCAN+rVV10's line-up": {"for_electrons": [2.48, 3.14], "for_holes": [3.33, 2.66]}, "r²SCAN+rVV10": {"for_electrons": [2.05, 2.72], "for_holes": [2.59, 1.93]}, "PBEsol": {"for_electrons": [1.75, 2.39], "for_holes": [2.32, 1.69]}, "LDA": {"for_electrons": [1.7, 2.37], "for_holes": [2.33, 1.65]}, "RPBE": {"for_electrons": [1.83, 2.45], "for_holes": [2.36, 1.74]}, "PBEsol_on_a_finer_k-mesh": {"for_electrons": [1.77, 2.41], "for_holes": [2.31, 1.66]}}, "upward_field_in_the_film_MV_per_cm": {"r²SCAN+rVV10": 3.8, "PBEsol": 3.6, "LDA": 3.8, "RPBE": 3.5}, "r²SCAN+rVV10_in_the_middle": {"upward_polarisation_of_its_structure_at_no_field_uC_per_cm2": -47.4, "upward_displacement_field_uC_per_cm2": -45.7, "strain_across_the_film_percent": 0.1}, "r²SCAN+rVV10_cation_planes_from_the_bottom": {"height_A": [0.0, 2.49, 5.02, 7.55, 10.08, 12.62, 15.15, 17.61], "cations'_offset_above_their_layer's_anions_A": [null, -0.27, -0.27, -0.26, -0.26, -0.24, -0.2, null], "that_offset_in_the_bulk_A": [-0.29, -0.29, -0.29, -0.29, -0.29, -0.29, -0.29, -0.29], "states_at_the_Fermi_level_per_eV_and_cation": [0.21, 0.009, 0.00062, 5e-05, 3.6e-05, 0.00053, 0.004, 0.053], "nearest_phase_of_each_pair_of_neighbouring_layers": ["polar downwards", "polar downwards", "polar downwards", "polar downwards", "polar downwards", "polar downwards", "polar downwards, but distorted"], "cations'_mean_Bader_charge_e": [2.32, 2.67, 2.67, 2.67, 2.67, 2.67, 2.68, 1.57]}, "r²SCAN+rVV10_interfaces": {"bottom": {"outermost_cations_to_the_electrode's_first_plane_A": 2.59, "that_plane's_buckling_A": 0.34, "outermost_non-metals'_heights_beyond_those_cations_A": {"O": [0.36, 0.4, 0.48, 0.52, 0.56, 0.95]}, "contacts_from_the_film_to_the_electrode": [{"pair": "O–W", "per_nm2": 8.8, "shortest_and_mean_A": [2.01, 2.08]}, {"pair": "Zr–W", "per_nm2": 15.1, "shortest_and_mean_A": [2.86, 3.29]}, {"pair": "Hf–W", "per_nm2": 15.1, "shortest_and_mean_A": [2.87, 3.33]}], "Bader_charge_of_the_electrode's_nearer_half_e_per_nm2": 0.12, "outermost_non-metals'_mean_Bader_charges_e": {"O": -1.26}, "search": "PET-MAD relaxed 192 structures, and DFT tried 4. In J/m² over the chosen one they had 0.00, 0.08, 0.11, 0.12 in r²SCAN+rVV10, roughly, and 0.00, 0.07, 0.09, 0.11 on PET-MAD."}, "top": {"outermost_cations_to_the_electrode's_first_plane_A": 2.54, "that_plane's_buckling_A": 0.41, "outermost_non-metals'_heights_beyond_those_cations_A": {"O": [1.23, 1.29, 1.3, 1.36, 1.36, 1.37]}, "contacts_from_the_film_to_the_electrode": [{"pair": "O–W", "per_nm2": 22.7, "shortest_and_mean_A": [1.98, 2.08]}, {"pair": "Ge–W", "per_nm2": 16.4, "shortest_and_mean_A": [2.59, 2.93]}], "the_film_is_reconstructed_here": "Its atoms under the outermost cations lie up to 0.7 Å from the bulk's sites.", "this_face_has_reacted": "The electrode took 6 of the film's O in each cell, against 6 of its cations in a plane.", "Bader_charge_of_the_electrode's_nearer_half_e_per_nm2": 7.44, "outermost_non-metals'_mean_Bader_charges_e": {"O": -1.09}, "search": "PET-MAD relaxed 192 structures, and DFT tried 4. In J/m² over the chosen one they had 0.00, 0.09, 0.11, 0.11 in r²SCAN+rVV10, roughly, and 0.00, 0.14, 0.14, 0.16 on PET-MAD."}}, "r²SCAN+rVV10_structure": {"formula": "O96Ge6Hf21Zr21W55", "cell_A": [[5.245, 0.0, 0.0], [0.005, 15.105, 0.0], [-0.066, -3.584, 31.569]], "only_these_atoms_are_printed": "those from 0.7 Å inside the outermost cations' planes to 3.7 Å outside", "atoms_x_y_z_A": "W 5.03 6.92 -2.78; W 2.70 5.59 -2.75; W 1.65 11.06 -2.66; W 3.76 0.09 -2.62; W 0.84 1.43 -2.62; W 3.99 12.42 -2.61; W 1.22 13.76 -2.59; W 2.10 8.29 -2.52; W 4.57 9.72 -2.47; W 3.17 2.78 -2.44; W 0.40 4.26 -2.44; O 3.79 13.82 -0.95; O 1.16 13.91 -0.56; O 1.95 8.25 -0.52; O 4.53 9.42 -0.48; O 0.54 4.26 -0.40; O 3.16 3.00 -0.36; Zr 2.46 0.25 -0.08; Zr 2.59 10.13 -0.01; Hf 5.11 2.39 0.00; Hf 5.15 12.48 0.02; Zr 2.54 4.93 0.02; Hf 0.03 7.58 0.05; Ge 0.52 9.74 17.53; Ge 3.13 7.88 17.56; Ge 3.18 2.76 17.61; Ge 0.64 14.81 17.64; Ge 3.26 12.81 17.65; Ge 0.52 4.72 17.67; O 2.94 10.30 18.84; O 0.84 2.06 18.90; O 5.23 7.41 18.91; O 0.13 11.76 18.97; O 3.68 0.55 18.97; O 2.74 6.01 18.98; W 3.90 8.89 19.93; W 1.17 10.25 20.01; W 2.67 2.03 20.04; W 0.22 0.56 20.10; W 5.15 3.41 20.12; W 3.61 11.69 20.13; W 1.61 7.49 20.14; W 4.47 6.06 20.21; W 3.10 14.29 20.31; W 2.16 4.69 20.33; W 0.76 13.06 20.34"}}, "notes_on_the_results": {"doubts": ["With the film polarised upwards, the top face reacted in the search and isn't abrupt, as the electrode took 3 of the film's O in each cell, against 6 of its cations in a plane.", "With the film polarised downwards, the top face reacted in the search and isn't abrupt, as the electrode took 6 of the film's O in each cell, against 6 of its cations in a plane."]}, "run_times": ["r²SCAN+rVV10 relaxation of the film's bulk crystal in VASP (12 atoms): 974 s on 32 vCPUs (AMD EPYC).", "r²SCAN+rVV10, PBEsol, LDA, RPBE, TASK band edges of the film's bulk crystal in VASP (12 atoms): 110 s on 32 vCPUs (AMD EPYC).", "HSE06 band edges of the film's bulk crystal in VASP (12 atoms): 2,856 s on 32 vCPUs (AMD EPYC).", "r²SCAN+rVV10 Berry phases and PBEsol optical permittivity of the film's bulk crystal in VASP (12 atoms): 1,084 s on 32 vCPUs (AMD EPYC).", "r²SCAN+rVV10 relaxation of an electrode's bulk crystal in VASP (2 atoms): 181 s on 16 vCPUs (AMD EPYC).", "search for an interface's structure with the learned potential PET-MAD, 4 runs (127 atoms): 578 to 1,046 s each on 32 vCPUs (AMD EPYC, Intel Xeon).", "first relaxation of a capacitor with the learned potential PET-MAD, 18 runs (163 to 199 atoms): 20 to 67 s each on 8 vCPUs (AMD EPYC, Intel Xeon).", "r²SCAN+rVV10 relaxation of a capacitor in VASP, with steps from PET-MAD, 19 runs (163 to 199 atoms): 1,349 to 6,623 s each on 32 vCPUs (AMD EPYC, Intel Xeon).", "r²SCAN+rVV10 single point of a capacitor in VASP, with Bader charges by critic2, 3 runs (199 atoms): 1,542 to 2,313 s each on 32 vCPUs (AMD EPYC).", "PBEsol, LDA, RPBE single points of a capacitor in VASP, 3 runs (199 atoms): 1,621 to 2,825 s each on 32 vCPUs (AMD EPYC, Intel Xeon).", "PBEsol single point of a capacitor in VASP, 3 runs (199 atoms): 1,333 to 2,415 s each on 32 vCPUs (AMD EPYC).", "r²SCAN+rVV10 single point of a capacitor with spin in VASP, 3 runs (199 atoms): 2,469 to 6,961 s each on 32 vCPUs (AMD EPYC, Intel Xeon).", "single points of a capacitor in VASP, with no result, 2 runs: 2,640 to 3,048 s each on 32 vCPUs (AMD EPYC, Intel Xeon).", "r²SCAN+rVV10 band edges and Berry phase of a crystal that repeats the film's middle in VASP, 3 runs (12 atoms): 81 to 101 s each on 32 vCPUs (AMD EPYC).", "tighter r²SCAN+rVV10 single point of a capacitor with spin in VASP (199 atoms): 4,264 s on 32 vCPUs (AMD EPYC).", "TASK single point of a capacitor in VASP (199 atoms): 2,053 s on 32 vCPUs (AMD EPYC)."]}